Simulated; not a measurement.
{"series": "CH2CNCH2* → CH2N* + CH2C*, on the clean faces of conductors", "what_changes": "the face", "about": "These values are gathered from the members' own records, and the series may have further members that aren't given here. A pair of members is compared in the methods that have both. The methods disagree on it if two put it in opposite orders, each by more than any stated margin, and it's otherwise too close to tell if one is within that margin. Signs are counted likewise. A percentage is null where the mean size is within the margin. Agreement between methods doesn't show that they're right.", "quantities": [{"quantity": "the reaction's energy, in eV", "methods_and_checks": ["Plane-wave PAW DFT. rev-vdW-DF2 made the structures and vibrations, from starts that learned potentials proposed, and r²SCAN+rVV10, optB88-vdW and RPBE are single points on those structures. optB88-vdW is close kin to rev-vdW-DF2, so their agreement shows little, and RPBE has no dispersion, so it binds large fragments too weakly. A star marks what is adsorbed. Each fragment is alone in its cell on a clean face, where a film that grows is crowded and rough. Energies are electronic, with no zero-point energy unless they say so. Against 9 binding energies of H, O and small molecules on Ru, Rh and Ir, derived from measurements, the mean absolute error was 0.33 eV (29% of the mean size) in rev-vdW-DF2, 0.49 (43%) in r²SCAN+rVV10, 0.33 (29%) in optB88-vdW and 0.29 (25%) in RPBE. In rev-vdW-DF2, all of them were too strong. RPBE's error is mostly that of NH₃ and two alkanes, which it binds too weakly or not at all. In rev-vdW-DF2, 7 differences between them of over 0.2 eV (0.61 on average) were 25% off, and 100% had the right sign. So rev-vdW-DF2 missed our pass mark (0.2 eV and 25%, with differences under 50% off and 85% right in sign). Trends between faces are barely tested. No measured case had a halogen, a precursor or a large ligand, or was on Mo or a compound."], "members": [{"member": "RhAl(110)", "rev-vdW-DF2": 0.02, "r²SCAN+rVV10": 0.05, "optB88-vdW": 0.01, "RPBE": 0.01}, {"member": "θ-CuAl₂(001)", "note": "CH2CNCH2* moves an atom of the slab by 0.96 Å, so it doesn't simply lie on the face as that was cut.", "rev-vdW-DF2": 0.06, "r²SCAN+rVV10": -0.02, "optB88-vdW": 0.04, "RPBE": 0.0}], "agreement": {"margin": 0.05, "all methods but RPBE": {"on_each_member's_sign": {"agree": 0, "disagree": 0, "too_close_to_tell": 2}, "on_each_pair's_order": {"agree": 0, "disagree": 0, "too_close_to_tell": 1}}, "all methods": {"on_each_member's_sign": {"agree": 0, "disagree": 0, "too_close_to_tell": 2}, "on_each_pair's_order": {"agree": 0, "disagree": 0, "too_close_to_tell": 1}}, "r²SCAN+rVV10 against rev-vdW-DF2": {"on_each_member's_sign": {"agree": 0, "disagree": 0, "too_close_to_tell": 2}, "on_each_pair's_order": {"agree": 0, "disagree": 0, "too_close_to_tell": 1}, "mean_difference": -0.025, "mean_absolute_difference_as_percent_of_the_mean_size": null, "mean_absolute_difference_in_changes_between_members_as_percent_of_their_mean_size": null}, "optB88-vdW against rev-vdW-DF2": {"on_each_member's_sign": {"agree": 0, "disagree": 0, "too_close_to_tell": 2}, "on_each_pair's_order": {"agree": 0, "disagree": 0, "too_close_to_tell": 1}, "mean_difference": -0.015, "mean_absolute_difference_as_percent_of_the_mean_size": null, "mean_absolute_difference_in_changes_between_members_as_percent_of_their_mean_size": null}, "RPBE against rev-vdW-DF2": {"on_each_member's_sign": {"agree": 0, "disagree": 0, "too_close_to_tell": 2}, "on_each_pair's_order": {"agree": 0, "disagree": 0, "too_close_to_tell": 1}, "mean_difference": -0.035, "mean_absolute_difference_as_percent_of_the_mean_size": null, "mean_absolute_difference_in_changes_between_members_as_percent_of_their_mean_size": null}}}, {"quantity": "the barrier, as the rise from the reactants to the highest of them, the top and the products, in eV", "methods_and_checks": ["Plane-wave PAW DFT. rev-vdW-DF2 made the structures and vibrations, from starts that learned potentials proposed, and r²SCAN+rVV10, optB88-vdW and RPBE are single points on those structures. optB88-vdW is close kin to rev-vdW-DF2, so their agreement shows little, and RPBE has no dispersion, so it binds large fragments too weakly. A star marks what is adsorbed. Each fragment is alone in its cell on a clean face, where a film that grows is crowded and rough. Energies are electronic, with no zero-point energy unless they say so. Against 15 barriers of small molecules on Ru, Rh, Ir and NiAl, derived from measurements (three are those of functionals that match molecular beams, one of them RPBE), the mean absolute error was 0.41 eV (46% of the mean size) in rev-vdW-DF2, 0.50 (55%) in r²SCAN+rVV10, 0.35 (39%) in optB88-vdW and 0.16 (18%) in RPBE. On average rev-vdW-DF2 put the 7 from the gas 0.56 eV (77%) too low, the 5 splittings on the surface 0.29 eV (31%) too low and the 3 recombinations 0.28 eV (22%) too high. In rev-vdW-DF2, 29 differences between them of over 0.2 eV (0.87 on average) were 58% off, and 86% had the right sign. So rev-vdW-DF2 missed our pass mark (0.2 eV and 25%, with differences under 50% off and 85% right in sign). RPBE met it. Trends between faces are barely tested. No measured case had a halogen, a precursor or a large ligand, or was on Mo or a silicide."], "members": [{"member": "RhAl(110)", "rev-vdW-DF2": 1.09, "r²SCAN+rVV10": 1.13, "optB88-vdW": 1.08, "RPBE": 1.08}, {"member": "θ-CuAl₂(001)", "note": "CH2CNCH2* moves an atom of the slab by 0.96 Å, so it doesn't simply lie on the face as that was cut. ", "rev-vdW-DF2": 1.31, "r²SCAN+rVV10": 1.43, "optB88-vdW": 1.29, "RPBE": 1.15}], "agreement": {"margin": 0.05, "all methods but RPBE": {"on_each_member's_sign": {"agree": 2, "disagree": 0}, "on_each_pair's_order": {"agree": 1, "disagree": 0}}, "all methods": {"on_each_member's_sign": {"agree": 2, "disagree": 0}, "on_each_pair's_order": {"agree": 1, "disagree": 0}}, "r²SCAN+rVV10 against rev-vdW-DF2": {"on_each_member's_sign": {"agree": 2, "disagree": 0}, "on_each_pair's_order": {"agree": 1, "disagree": 0}, "mean_difference": 0.08, "mean_absolute_difference_as_percent_of_the_mean_size": 6.7, "mean_absolute_difference_in_changes_between_members_as_percent_of_their_mean_size": 36.4}, "optB88-vdW against rev-vdW-DF2": {"on_each_member's_sign": {"agree": 2, "disagree": 0}, "on_each_pair's_order": {"agree": 1, "disagree": 0}, "mean_difference": -0.015, "mean_absolute_difference_as_percent_of_the_mean_size": 1.3, "mean_absolute_difference_in_changes_between_members_as_percent_of_their_mean_size": 4.5}, "RPBE against rev-vdW-DF2": {"on_each_member's_sign": {"agree": 2, "disagree": 0}, "on_each_pair's_order": {"agree": 1, "disagree": 0}, "mean_difference": -0.085, "mean_absolute_difference_as_percent_of_the_mean_size": 7.1, "mean_absolute_difference_in_changes_between_members_as_percent_of_their_mean_size": 68.2}}}]}